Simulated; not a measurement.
{"property": "binding of a point defect to a dislocation", "host": "BAs", "host_structure": "zinc-blende", "dislocation": "30° Shockley partial", "burgers_vector": "1/6⟨112⟩, 1.95 Å long", "line": "⟨110⟩", "glide_plane": "{111}", "core": "B core", "form": "glide set, with its core atoms paired along the line", "defect": "Sn in place of B", "series": ["Substitutes for B, and its vacancy, at the 30° Shockley partial (B core) in BAs, by defect", "Sn in place of B at the dislocations of BAs, by dislocation"], "definition": "The defect's energy in the perfect crystal less that at its best place found at the core, each over the same cell without it, so that a positive value means attraction. The defect is defined by the atoms added and removed, and may take any shape. The main value has the Fermi level at the middle of each method's own gap, and on each side the charge that HSE06 makes stable there, among those found. The cores' own bands keep their filling.", "cell": "A periodic cell of 576 atoms, 13.5 Å long along the line, has two straight dislocations of opposite sign, joined by a ribbon of intrinsic stacking fault. Each lies 16 Å from the nearest other, and the cell was strained to cancel its mean stress, except along the line. The two cores are chemically unlike, and can carry opposite charges, which shifts each one's electrostatic potential. One dislocation takes the defect.", "method": "Plane-wave PAW DFT in our DFT code, at 0 K, with no vibrations or spin–orbit coupling. Every run has a cutoff of 330 eV (the middle of its fade, and below the program's default for many elements), with our DFT code's larger frozen core for As, and Gaussian smearing of 0.01 eV. r²SCAN relaxed the structures, at its own lattice. The values in HSE06 and a dielectric-dependent r²SCAN hybrid (10.7% exact exchange, which is 1/ε∞ in r²SCAN) are single points on those. Each supercell's energy follows our DFT code's search for lower electronic states, magnetic ones included. The reference is a perfect supercell of 576 atoms with the same length along the line. Forces are under 0.02 eV/Å, at the k-point (¼, ¼, ¼). Charged cells have Kumagai and Oba's correction, with r²SCAN's static permittivity (a mean of 9.4), and the two cells are aligned by the potential at the atoms farthest from the cores. A charge counts only where our own test finds its carriers bound to the defect, and not spread through the cell or along a core. A carrier that only a hybrid's own relaxation would trap is missed.", "search": "At the core the learned potential PET-MAD made 62 relaxations, from unlike sites and from random leaps. At each charge of the main search another learned potential relaxed 40 starts. DFT relaxed 11 structures: the lowest of those and some sites picked for their strain or bonding, and at other charges its own lowest and some with a bond opened. The perfect crystal was searched likewise, with 3 in DFT.", "known_errors": "This kind of calculation missed its small check against measurements. In Si, r²SCAN binds neutral O 44% and neutral B 90% more strongly than measured, and neutral Au 53% more weakly, though measurements average over sites. A weaker check of sites, mostly against images of nitride alloys, passed with 9 of 10: in eight cases in GaN, AlN and diamond (four from one experiment) r²SCAN puts the solute on the observed side of the core, as its size alone would, and in GaN it picks the dislocation that gathers more Al, but not the one that gathers more Mg. Binding energies in other hosts, and the charge levels, are unchecked. In 15 repeats, a cell with 1.8 times the atoms changed r²SCAN's binding by 0.025 eV (3%) on average, and by up to 0.08 eV (20%) for a charged dopant in GaAs. In 5, a longer line changed it by 0.016 eV (1%) on average. In 29 random cases, two searches from different seeds, one twice as wide and neither with exchanges of atoms, gave main values within 0.05 eV in 25. For a vacancy and an interstitial in SiC they differed by 0.6 and 0.7 eV (19 and 66%). In 6 cases the energy at some charge differed by over 0.1 eV, so the other charges and the levels are less sure. On 67 bindings in 14 semiconductors, r²SCAN in VASP differed by 0.024 eV (2%) on average, and at most by 0.18 eV (43%), for Cu in InP. That leaves out five in which VASP ended in another spin state, and those in which it gave no value. In 58 tests of r²SCAN, PBEsol and RPBE on small cells, these settings gave forces within 0.5% of those at 600 eV with the default cores.", "doubts": ["A charged defect's binding here includes the electrostatic potential of a charged line, which depends on the distance to the other core, and in a real crystal on its screening.", "Some of these results are doubtful; see the notes after them."], "charge": {"at_the_core": 1, "in_the_perfect_crystal": 1}, "binding_energy_eV": {"r²SCAN": 1.24, "HSE06": 1.25, "dielectric-dependent r²SCAN hybrid": 1.26}, "agreement": "All find attraction. They span 0.02 eV, or 2% of their mean size.", "by_charge": {"+1": {"r²SCAN at the core": "4 As at 2.46–2.48 Å, 0.0 μB", "r²SCAN in the perfect crystal": "4 As at 2.43 Å, 0.0 μB", "binding_eV": {"r²SCAN": 1.24, "HSE06": 1.25}}, "0": {"r²SCAN at the core": "changes the other dislocation's bonds, probably by passing carriers to it", "r²SCAN in the perfect crystal": "leaves electrons in a band"}, "−1": {"r²SCAN at the core": "changes the other dislocation's bonds, probably by passing carriers to it", "r²SCAN in the perfect crystal": "leaves electrons in a band"}}, "charge_levels": {"about": "Transitions between the charges that count, in eV above the perfect crystal's valence edge, so with no shallow, hydrogen-like ones. HSE06 has only the charges that r²SCAN makes stable, or nearly so, in or near its gap, at the core or in the crystal. The core's are given only within the window in which the clean core stays neutral, as judged by the clean array's bands and by opening a bond to trap two carriers.", "r²SCAN": {"crystal's_gap": 1.4, "in_the_perfect_crystal": "none found", "window": [0.11, 0.7], "at_the_core": "none found", "binding_eV_with_the_Fermi_level_at_the_window's_ends": [1.24, 1.24]}, "HSE06": {"crystal's_gap": 1.84, "in_the_perfect_crystal": "none found", "window": [0.12, 1.16], "at_the_core": "none found", "binding_eV_with_the_Fermi_level_at_the_window's_ends": [1.25, 1.25]}}, "by_place": {"about": "r²SCAN's binding at each unlike place that it relaxed, with the charge +1 there and in the perfect crystal.", "columns": ["x from the core's middle (Å)", "y", "the clean site's volume (% over the crystal's)", "nearest atoms", "binding (eV)"], "rows": [[1.6, -2.4, 6.6, "4 As at 2.46–2.48 Å", 1.24], [0.2, 0.4, -8.0, "1 B + 3 As at 2.25–2.48 Å", 1.13], [1.6, -2.5, 5.1, "4 As at 2.45–2.48 Å", 1.13], [-1.4, -2.4, 4.7, "4 As at 2.43–2.49 Å", 1.07], [-8.7, 8.5, 0.0, "4 As at 2.43–2.44 Å", 0.0, "between the dislocations"]]}, "structures_in_r²SCAN": {"about": "Of the main states. Atoms are given in Å from the guest, with z along the line, and at the core y normal to {111}. The crystal's nearest neighbours are 2.07 Å apart. A Löwdin charge depends on its basis, and suits only a comparison of the two places.", "clean_core": {"period_ang": 6.77, "in_6.77_ang_of_line": {"rings_of_3_4_5_or_7_atoms": {"5": 3}, "atoms_without_their_four_usual_neighbours": {"B bonded to 3 As and 1 B": 2}}, "shortest_and_longest_bonds_ang": {"B–As": [2.0, 2.19], "B–B": [1.82, 1.82]}, "least_and_greatest_bond_angle_deg": [87, 130]}, "at_the_core": {"ang_from_the_core's_middle": 2.9, "side": "away from the extra half-plane (stretched)", "clean_site's_Voronoi_volume_percent_over_the_crystal's": 6.6, "clean_site's_neighbours": {"As": 4}, "electron's_potential_energy_at_the_clean_site_over_the_far_atoms'_eV": -0.07, "nearest_atoms": "4 As at 2.46–2.48 Å", "ang_off_its_site": 0.08, "host_atoms_that_moved_over_0.3_bonds": 0, "Lowdin_charge_e": 0.42, "moment_added_to_the_cell_muB": 0.0, "charge_correction_eV": 0.09, "atoms": ["Sn 0.00 0.00 0.00", "As 0.26 2.40 0.48", "As 1.22 -0.88 -1.95", "As 1.25 -0.86 1.95", "As -2.31 -0.79 -0.44", "B 1.26 2.80 -1.34", "B -3.10 -0.01 1.26", "B 0.12 -0.03 3.45", "B 0.11 -0.05 -3.46", "B 1.06 -2.91 1.65", "B -2.01 -2.86 -0.31", "B 3.13 -0.09 -1.64", "B 1.05 -2.92 -1.81", "B 3.16 -0.08 1.81", "As -1.93 -0.69 3.03", "B -1.51 3.01 1.45", "As 0.35 2.03 -3.10"]}, "in_the_perfect_crystal": {"nearest_atoms": "4 As at 2.43 Å", "ang_off_its_site": 0.01, "host_atoms_that_moved_over_0.3_bonds": 0, "Lowdin_charge_e": 0.43, "moment_added_to_the_cell_muB": 0.0, "charge_correction_eV": 0.09, "atoms": ["Sn 0.00 0.00 0.00", "As 1.15 -0.82 1.98", "As 1.15 -0.82 -1.98", "As 0.00 2.43 0.00", "As -2.29 -0.82 0.00", "B 0.00 0.00 -3.46", "B 0.00 0.00 3.46", "B -3.01 0.00 -1.74", "B -3.01 0.00 1.74", "B -1.00 2.84 -1.74", "B -1.00 2.84 1.74", "B -2.00 -2.85 0.00", "B 2.02 2.84 0.00", "B 3.02 0.00 -1.74", "B 3.02 0.00 1.74", "B 1.01 -2.85 1.74", "B 1.01 -2.85 -1.74"]}}, "notes_on_the_results": {"doubts": ["In r²SCAN the clean cell would itself take up charge at that Fermi level, so the neutral line isn't the true reference there."]}, "run_times": ["r²SCAN relaxation of the host alone in the dipole's cell, with a search for lower electronic states, in our DFT code (576 atoms): 33 s on one H100.", "a search of a defect's sites and shapes, with the learned potential PET-MAD, 2 runs (576 atoms): 233 to 309 s each on 16 vCPUs (AMD EPYC 9755).", "r²SCAN relaxation of the defect in the dipole's cell, with a search for lower electronic states, in our DFT code, 11 runs (576 atoms): 21 to 44 s each on one H100.", "relaxations with a learned potential, and not DFT, 6 runs (576 atoms): 4 to 9 s each on one shared H100.", "HSE06 single point of the defect in the dipole's cell, with a search for lower electronic states, in our DFT code (576 atoms): 36 s on one H100.", "HSE06 single point of the host alone in the dipole's cell, with a search for lower electronic states, in our DFT code (576 atoms): 39 s on one H100.", "r²SCAN relaxation of carriers that the clean core traps, in the dipole's cell, with a search for lower electronic states, in our DFT code, 2 runs (576 atoms): 32 to 42 s each on one H100.", "dielectric-dependent r²SCAN hybrid single point of the defect in the dipole's cell, with a search for lower electronic states, in our DFT code (576 atoms): 52 s on one H100.", "dielectric-dependent r²SCAN hybrid single point of the host alone in the dipole's cell, with a search for lower electronic states, in our DFT code (576 atoms): 48 s on one H100.", "r²SCAN relaxation of the host alone in the perfect supercell, with a search for lower electronic states, in our DFT code (576 atoms): 20 s on one H100.", "r²SCAN relaxation of the defect in the perfect supercell, with a search for lower electronic states, in our DFT code, 3 runs (576 atoms): 20 to 58 s each on one H100.", "HSE06 single point of the defect in the perfect supercell, with a search for lower electronic states, in our DFT code (576 atoms): 34 s on one H100.", "HSE06 single point of the host alone in the perfect supercell, with a search for lower electronic states, in our DFT code (576 atoms): 38 s on one H100.", "dielectric-dependent r²SCAN hybrid single point of the defect in the perfect supercell, with a search for lower electronic states, in our DFT code (576 atoms): 53 s on one H100.", "dielectric-dependent r²SCAN hybrid single point of the host alone in the perfect supercell, with a search for lower electronic states, in our DFT code (576 atoms): 47 s on one H100."]}